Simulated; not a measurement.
{"formula": "TmBi2O4I", "space_group": "P4/mmm", "property": "band gap under pressure", "method": {"name": "r²SCAN, from cells of slightly less and more volume with the shape and atoms relaxed, at 0 K", "program": "our DFT code", "known_error": "In our tests of r²SCAN on nine mostly stiff crystals without moments, the gap's dE/d ln V was on average 1.0 eV from the measured one and its dE/dP 7 meV per GPa, though a soft crystal's error per GPa can be many times that; none of those tests used our PAW files with 4f in the core."}, "notes": ["With 4f held in the core, the band edges are those of the other electrons, and the real crystal may have a 4f level between them.", "The slopes leave out spin–orbit coupling, which can change them.", "The remaining notes are on the crystal's structure and ground state.", "Tm is calculated as trivalent, with its 4f electrons held in the core, so their moment and levels are left out. Its PAW file is pslibrary's, regenerated with an added f projector that was set by agreement with VASP.", "Tm's empty 4f level may really lie below the conduction band, and narrow the gap.", "The gap in r²SCAN is typically 20 to 30% too narrow, by our tests.", "With spin–orbit coupling a gap in r²SCAN is usually too narrow, so it needn't be nearer the real one than the gap without."], "structure": {"cell": {"a": 3.879, "c": 9.663}, "sites": [["Tm", "1a", 0, 0, 0], ["Bi", "2h", 0.5, 0.5, 0.2527], ["O", "4i", 0, 0.5, 0.1383], ["I", "1b", 0, 0, 0.5]], "relaxed_in": "r²SCAN", "starting_structure": "a measured one from the Crystallography Open Database"}, "values": {"gap_slope_with_pressure_meV_per_GPa": 107, "gap_slope_with_log_volume_eV": -7.35, "least_direct_gap_slope_with_log_volume_eV": -8.15, "hydrostatic_bulk_modulus_GPa": 68.4}, "ground_state": {"method": "r²SCAN", "program": "Our DFT code, and our DFT code for spin–orbit coupling", "energy_above_hull_meV_per_atom": 0, "band_gap_eV": 1.8, "band_gap_with_spin_orbit_eV": 1.38, "magnetic_order_without_4f_moments": "none"}, "notes_on_the_results": {"notes": ["With 2% less and more volume (steps of 0.02 in ln V), and the shape and atoms relaxed, the pressure changes by +1.44 and −1.30 GPa, which is a bulk modulus of 68.4 GPa. Each 1% of volume changes a by 0.18% and c by 0.64%.", "The r²SCAN gap changes by +142 meV when squeezed and by −151 meV when stretched, so dE/d ln V is −7.35 eV and dE/dP is 107.4 meV per GPa.", "The least direct gap changes by +158 meV when squeezed and by −168 meV when stretched, so its dE/d ln V is −8.15 eV and its dE/dP is 119.1 meV per GPa.", "The remaining notes are on the crystal's structure and ground state.", "The earlier builds can't add it with PAW files that hold 4f electrons in the core. The two runs' gaps are 1.37 eV with the coupling and 1.80 eV without it, and the gap that is given adds that change to the ground state's own."]}, "run_times": {"this_property": ["Our DFT code, r²SCAN relaxation in a fixed cell, 5 runs (8 atoms, 256 k-points): from 11 s (1 step) to 22 s (4 steps) on 4 vCPUs (AMD EPYC), summing to 86 s.", "Our DFT code, r²SCAN single point with band energies, 3 runs (8 atoms, bands at 24 k-points): from 6 s (64 k-points) to 9 s (72 k-points) on 4 vCPUs (AMD EPYC), summing to 23 s.", "Together these used 7.3 vCPU-minutes."]}}